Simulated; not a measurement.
{"formula": "Cu3Nb2O8", "space_group": "P-1", "property": "orbital make-up of the electronic states", "method": {"name": "r²SCAN+U (U = 3 eV on Cu), with Löwdin's projections of the states", "program": "our DFT code", "known_error": "In our tests on eleven compounds of Cr to Ni, VASP's U, which acts on other orbitals than our DFT code's, gave the d states 1 to 9 points more of the valence edge, in one made the lowest empty state another band's, and moved the d states' centre up by up to 0.4 eV and the anion's p down by up to 0.6 in the five where those were compared, while another choice of orbitals often changes a share by 10 to 60% of itself."}, "notes": ["Our DFT code projects the states on free atoms' orbitals, made orthogonal by Löwdin's method, and our own script averages over energy, so counts and shares are approximate.", "A shell's centre is the mean energy of the middle 80% of its filled states, over all its element's atoms, and its marks are the means around their 10% and 90% points. Its count includes its share of the bonds, so a formally empty shell has one too.", "What a shell has below the lowest energy that is counted, as in the 2s bands of N, O and F, is left out, so its count can be short.", "Energies are from the valence-band top, and states are counted down to −12 eV. A shell may have gaps between its marks, so its centre is a mean and needn't be a level. Weight in a distant band can pull a mark far out, and the centre too.", "The U lowers the filled states of the shell that it acts on and raises the empty ones, so these figures depend on its size.", "The shares of the highest filled and the lowest empty state are means over any states that are degenerate with them. Those within 0.3 eV can differ, since a flatter band nearby can outweigh that state.", "The rest of the states lies in shells that aren't named, such as most elements' outer s, or in no orbital, as between the atoms. Most metals' empty p shells aren't projected on, so their neighbours' counts and shares take in part of that weight.", "The remaining notes are on the crystal's structure and ground state.", "A crystal with this formula and space group has been made, but this one began from another, predicted structure, and needn't have the same arrangement of atoms.", "In our tests on ten oxides and oxychlorides of divalent Cu, the gap in r²SCAN with a U missed measured ones by 0.4 eV on average, and was from 1.0 too narrow to 0.4 too wide.", "r²SCAN+U can choose the wrong magnetic order, or give one to a crystal that really has none."], "caution": "The crystal's structure or ground state is in some doubt; see the notes after the results.", "values": {"filled_shells": {"Cu 3d": {"electrons_per_atom": 9.2, "centre_eV": -3.3, "lower_mark_eV": -5.4, "upper_mark_eV": -1.1}, "Nb 4d": {"electrons_per_atom": 2.6, "centre_eV": -3.71, "lower_mark_eV": -5.6, "upper_mark_eV": -1.4}, "O 2p": {"electrons_per_atom": 5.0, "centre_eV": -2.73, "lower_mark_eV": -5.2, "upper_mark_eV": -0.6}}, "shares_within_0.3_eV_of_the_valence_band_top_percent": {"O 2p": 71, "Cu 3d": 24, "Nb 4d": 2, "the rest": 3}, "shares_within_0.3_eV_of_the_conduction_band_bottom_percent": {"Cu 3d": 66, "O 2p": 21, "Nb 4d": 7, "the rest": 6}, "shares_of_the_highest_filled_state_percent": {"O 2p": 72, "Cu 3d": 24, "Nb 4d": 2, "the rest": 2}, "shares_of_the_lowest_empty_state_percent": {"Cu 3d": 68, "O 2p": 17, "Nb 4d": 8, "the rest": 6}}, "structure": {"cell": {"a": 5.047, "b": 5.664, "c": 6.993, "alpha": 61.17, "beta": 83.27, "gamma": 68.1}, "sites": [["Cu", "1a", 0, 0, 0], ["Cu", "2i", 0.4929, -0.012, 0.2912], ["Nb", "2i", 0.2565, 0.5331, 0.8153], ["O", "2i", 0.3872, 0.7833, 0.5782], ["O", "2i", 0.1014, 0.2177, 0.1348], ["O", "2i", 0.3875, 0.7561, -0.0083], ["O", "2i", 0.1725, 0.3363, 0.7067]], "relaxed_in": "r²SCAN+U (U = 3 eV on Cu)", "starting_structure": "a calculated one from the Open Quantum Materials Database"}, "ground_state": {"method": "r²SCAN+U", "program": "our DFT code", "energy_above_hull_meV_per_atom": 71, "magnetic_order": "antiferromagnetic"}, "notes_on_the_results": {"notes": ["The remaining notes are on the crystal's structure and ground state.", "The crystal's relaxation moved far from the starting structure.", "Another structure of this formula, one from the Materials Project in space group P-1 too but with its atoms arranged differently, lies 57 meV per atom below the crystal.", "The electrons with a U may settle in several states, and this is the lowest that a search found in this cell."]}, "run_times": {"this_property": ["Our DFT code, r²SCAN+U single point with density of states (26 atoms, 60 k-points, 630-point k-mesh for the density of states, spin-polarised): 3.4 min on 16 vCPUs (AMD EPYC)."]}}